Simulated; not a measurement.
{"material": "amorphous As₅Se₇₀Te₂₅", "nominal_atomic_percent": {"As": 5.0, "Se": 70.0, "Te": 25.0}, "how_its_cells_were_made": "A learned potential (a NEP) cooled 6 melts of about 100 atoms (starting temperature 1200 K) at 0.7 K/ps, under 0.3 GPa, and another, PET-MAD, annealed them. VASP, in r²SCAN+rVV10 without spin, then relaxed each glass's atoms and volume at 0 K. The melts were cooled under a load, which was chosen to bring six trial glasses near their measured densities. So fast a quench leaves more disorder than a real glass has, and the composition may really crystallise or unmix.", "cell": "Number 2 of 6. One cell's values scatter about the glass's.", "atoms_in_the_cell": {"As": 6, "Se": 71, "Te": 25}, "structure": {"method": "A learned potential's quench, last relaxed in r²SCAN+rVV10 by our DFT code.", "cubic_cell_side_angstrom": 14.913, "positions_angstrom": {"As": [[9.79, 13.99, 10.7], [8.32, 1.52, 9.01], [6.54, 10.27, 4.65], [6.69, 1.84, 13.26], [8.13, 5.2, 13.72], [12.74, 12.23, 0.59]], "Se": [[14.73, 1.5, 10.5], [12.68, 1.86, 4.23], [11.25, 8.68, 0.48], [13.78, 0.16, 13.89], [7.0, 14.38, 12.93], [7.81, 13.18, 6.07], [3.13, 3.02, 11.46], [2.61, 13.95, 5.08], [13.3, 9.91, 0.49], [13.78, 2.08, 12.58], [7.03, 5.34, 5.26], [12.25, 7.14, 7.41], [3.76, 12.2, 2.27], [0.01, 12.32, 10.97], [2.04, 5.45, 4.91], [0.99, 0.0, 0.08], [6.14, 2.21, 9.79], [4.52, 7.74, 3.49], [8.23, 2.0, 0.24], [1.97, 0.9, 11.07], [11.77, 5.52, 12.96], [14.13, 3.61, 7.32], [0.5, 5.34, 11.86], [3.52, 10.91, 6.71], [12.0, 3.65, 8.26], [5.62, 5.69, 3.4], [14.68, 2.74, 1.43], [4.75, 13.96, 8.01], [2.83, 2.48, 7.29], [0.1, 12.56, 7.11], [5.05, 12.17, 10.8], [7.04, 7.51, 11.12], [11.74, 12.69, 13.28], [4.88, 14.32, 11.72], [2.38, 4.59, 0.98], [8.69, 5.86, 11.47], [2.1, 9.99, 5.08], [8.57, 7.1, 0.29], [10.52, 0.74, 6.83], [7.75, 1.44, 3.98], [1.31, 10.97, 14.63], [7.88, 8.77, 7.54], [6.96, 10.1, 13.6], [6.08, 9.26, 2.5], [4.18, 9.35, 8.37], [7.61, 12.28, 3.87], [1.95, 4.5, 10.13], [4.51, 1.55, 14.35], [9.82, 1.48, 10.98], [5.43, 3.94, 6.41], [5.3, 13.11, 0.7], [11.22, 5.82, 4.42], [10.55, 11.81, 6.21], [14.41, 6.9, 0.36], [13.3, 10.49, 11.41], [7.92, 14.06, 9.16], [8.56, 5.59, 2.09], [10.79, 11.9, 1.91], [8.4, 8.83, 5.26], [3.04, 10.25, 1.25], [11.8, 13.78, 9.34], [0.99, 7.19, 7.9], [13.42, 4.89, 14.56], [10.16, 3.95, 13.87], [1.22, 11.76, 9.14], [10.8, 4.87, 2.3], [2.6, 6.89, 14.77], [14.24, 8.74, 10.22], [9.81, 11.27, 13.05], [5.67, 7.82, 7.36], [12.78, 1.38, 1.92]], "Te": [[11.55, 11.39, 8.61], [0.99, 7.79, 12.05], [11.67, 13.92, 5.27], [4.64, 10.56, 12.74], [9.47, 2.58, 5.4], [14.41, 6.04, 6.2], [1.4, 2.38, 3.47], [6.27, 0.38, 6.02], [3.13, 5.84, 7.13], [4.98, 7.04, 14.2], [4.86, 6.28, 11.48], [4.6, 3.52, 1.09], [14.57, 7.08, 2.9], [2.49, 0.1, 7.65], [3.97, 0.81, 4.0], [2.24, 13.15, 13.71], [9.83, 0.11, 14.3], [12.18, 8.11, 3.8], [10.68, 8.89, 12.91], [12.25, 5.83, 9.58], [14.84, 0.42, 4.75], [6.3, 4.52, 8.79], [10.12, 14.34, 2.13], [14.6, 10.39, 5.95], [7.42, 11.77, 0.7]]}}, "density": {"method": "The volume that VASP's r²SCAN+rVV10 gave after the learned potential's quench.", "known_error": "It was about 4% under the measured density in 32 chalcogenide glasses and films.", "g_per_cm3": 4.63}, "thermal_conductivity": {"method": "Calculated by the harmonic theory of Allen and Feldman, in r²SCAN+rVV10 without spin, by our plane-wave PAW DFT code. That relaxed the cell's atoms again at its volume, to 0.003 eV/Å, and found its force constants by perturbation theory, at 300 eV and Γ. They were interpolated to 4×4×4 wavevectors, with the long-ranged forces of the Born charges. A mode's diffusivity sums its couplings to the others by the heat flux, and we gave that sum's delta function a Gaussian's standard deviation of 0.31 meV, which is four spacings of the lower half of the modes. The modes have Bose–Einstein statistics, and the structure is frozen at every temperature. Anharmonicity, the long free paths of sound waves, any electrons' heat and a film's interfaces are left out.", "known_error": "It usually reads low, and it failed its check on changes. For about 35 chalcogenide glasses and films at room temperature, it gave a median of about 0.75 of the measured value, and 0.6 to 1.15 for eight in ten. Most bulk selenides read about 0.7, as did Ge₂Sb₂Te₅, the best-measured film, while one laboratory's films and two Te-rich glasses mostly read high. It followed the changes among bulk Ge–Ga–Se glasses, but among like tellurides it did worse than assuming none. Other temperatures are unchecked, and many such glasses soften or crystallise below 600 K.", "at_300_k_w_per_m_k": 0.119, "along_x_y_and_z_at_300_k_w_per_m_k": [0.131, 0.122, 0.103], "by_temperature_w_per_m_k": {"100 K": 0.112, "150 K": 0.116, "200 K": 0.117, "250 K": 0.118, "300 K": 0.119, "400 K": 0.119, "500 K": 0.119, "600 K": 0.12}}, "dielectric_response": {"method": "Perturbation theory in r²SCAN+rVV10 by our DFT code, on one shifted k-point, with the ions' part from the harmonic modes at Γ. One soft mode can dominate that part in a cell.", "known_error": "These weren't checked against measurements, and defect levels in a quenched cell's gap can inflate them. In 99 chalcogenide cells the electronic constant was a median 6% above that of a method in VASP, and the static one 9%. In this cell, the program warned that the k-points may be too few for this response.", "electronic_dielectric_constant": 10.3, "static_dielectric_constant": 16.7, "mean_born_charges_e": {"As": 1.7, "Se": -0.43, "Te": 0.8}}, "run_times": ["r²SCAN+rVV10 relaxation, perturbation theory with a field and Allen–Feldman sums in our DFT code (102 atoms): 3,740 s on 16 vCPUs (AMD EPYC)."]}